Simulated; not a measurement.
{"formula": "CaLa2SnO6", "space_group": "R-3", "property": "spin–orbit splittings at the band edges", "method": {"name": "r²SCAN with spin–orbit coupling", "program": "dft", "known_error": "In our tests on 11 semiconductors with no atom heavier than tellurium, r²SCAN's split-off energies were typically 5% under the measured ones (in Carrier and Wei, arXiv:cond-mat/0403409), while its gaps are usually too narrow, and its spin splittings have had only one test against measurement (Sakano et al., arXiv:1205.3005)."}, "notes": ["The bands, and so the gap, were made self-consistent with spin–orbit coupling, with no atom moved.", "The crystal has an inversion, which with time reversal keeps every level twofold, so no band's spins are split.", "Coordinates of k are in the reciprocal axes of the conventional cell.", "The remaining notes are on the crystal's structure and ground state.", "The gap in r²SCAN is typically 20 to 30% too narrow, by our tests."], "values": {"r²SCAN_gap_without_the_coupling_eV": 4.81, "r²SCAN_gap_with_the_coupling_eV": 4.81, "valence_top_at": "zone-boundary point k = (0.5, 0, 0.5)", "conduction_bottom_at": "Γ", "valence_spin_splitting_meV": 0, "valence_spin_splitting_coefficient_α_eV_Å": 0, "conduction_spin_splitting_meV": 0, "conduction_spin_splitting_coefficient_α_eV_Å": 0}, "structure": {"cell": {"a": 5.954, "c": 14.149}, "sites": [["Ca", "3a", 0, 0, 0], ["La", "6c", 0, 0, 0.2634], ["Sn", "3b", 0, 0, 0.5], ["O", "18f", 0.0324, 0.4108, 0.2522]], "relaxed_in": "r²SCAN", "starting_structure": "a calculated one from the Materials Project"}, "ground_state": {"method": "r²SCAN", "program": "dft", "energy_above_hull_meV_per_atom": 32, "magnetic_order": "none"}, "notes_on_the_results": {"notes": ["Without the coupling, neither edge is a threefold level that lies clear of the other bands, so no split-off energy is given.", "The remaining notes are on the crystal's structure and ground state.", "The crystal lies 32 meV per atom above another structure of this formula, one from our own calculations in space group P2_1/c."]}, "run_times": {"this_property": ["r²SCAN+SOC single point with band energies (10 atoms, 4×4×4 k-mesh, with a search for the band edges over many further k-points): 9 s on 16 vCPUs (AMD EPYC)."]}}